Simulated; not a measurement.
{"material": "amorphous Sb₂₅Ge₁₉Se₅₆", "nominal_atomic_percent": {"Ge": 19.0, "Sb": 25.0, "Se": 56.0}, "how_its_cells_were_made": "A learned potential (a NEP) cooled 6 melts of about 100 atoms (starting temperature 1200 K) at 0.7 K/ps, under 0.3 GPa, and another, PET-MAD, annealed them. VASP, in r²SCAN+rVV10 without spin, then relaxed each glass's atoms and volume at 0 K. The melts were cooled under a load, which was chosen to bring six trial glasses near their measured densities. So fast a quench leaves more disorder than a real glass has, and the composition may really crystallise or unmix.", "cell": "Number 1 of 6. One cell's values scatter about the glass's.", "atoms_in_the_cell": {"Ge": 19, "Sb": 24, "Se": 55}, "structure": {"method": "A learned potential's quench, last relaxed in r²SCAN+rVV10 by our DFT code.", "cubic_cell_side_angstrom": 14.251, "positions_angstrom": {"Ge": [[3.62, 4.6, 4.94], [8.1, 11.9, 7.69], [12.43, 11.85, 2.02], [12.18, 14.25, 1.14], [2.44, 10.73, 12.69], [4.72, 13.5, 13.64], [10.61, 4.12, 7.32], [4.68, 7.26, 2.8], [9.01, 11.97, 12.73], [10.87, 9.17, 3.92], [4.05, 0.46, 3.09], [1.21, 10.56, 9.05], [0.26, 13.95, 3.88], [12.31, 1.54, 13.44], [13.34, 8.24, 0.2], [13.51, 7.59, 10.41], [10.77, 8.55, 12.45], [2.8, 3.18, 8.14], [8.16, 4.09, 9.22]], "Sb": [[10.91, 1.66, 2.96], [7.05, 6.43, 10.33], [7.38, 2.31, 3.43], [0.23, 10.18, 2.32], [2.45, 5.64, 9.25], [1.41, 13.76, 11.44], [5.61, 9.62, 14.06], [4.72, 5.84, 13.3], [13.78, 10.57, 5.7], [7.11, 0.52, 13.48], [12.08, 5.1, 12.78], [10.63, 5.85, 4.37], [5.95, 11.08, 2.39], [1.31, 0.08, 6.37], [2.44, 3.99, 2.63], [7.2, 0.98, 7.12], [13.12, 12.96, 7.31], [8.53, 8.59, 7.01], [5.64, 7.75, 6.83], [4.5, 2.36, 11.51], [4.58, 11.35, 6.71], [14.0, 1.9, 11.4], [10.07, 0.46, 10.58], [14.06, 4.7, 6.1]], "Se": [[10.96, 6.97, 0.08], [12.5, 0.95, 9.57], [10.52, 3.67, 9.61], [5.46, 5.66, 8.37], [0.6, 8.92, 7.49], [7.49, 13.07, 11.32], [14.08, 5.27, 9.42], [12.61, 9.94, 12.8], [12.56, 7.53, 3.55], [11.89, 2.84, 5.86], [10.09, 2.05, 12.67], [2.48, 6.58, 2.16], [0.24, 0.62, 1.69], [4.37, 9.42, 3.76], [8.88, 0.24, 3.7], [4.8, 9.5, 8.52], [7.08, 1.95, 9.62], [0.79, 12.22, 13.48], [13.67, 11.97, 9.68], [2.67, 12.29, 8.34], [5.52, 13.78, 4.69], [8.35, 12.92, 0.61], [11.11, 12.67, 11.95], [4.24, 2.74, 6.27], [8.88, 7.8, 4.0], [6.85, 4.68, 12.28], [5.7, 1.76, 1.51], [5.7, 5.58, 4.16], [7.52, 10.69, 5.71], [2.81, 4.33, 11.73], [3.38, 1.25, 9.43], [0.04, 6.56, 12.75], [3.95, 12.59, 1.49], [2.31, 6.1, 6.21], [8.71, 10.24, 9.18], [6.02, 13.0, 8.3], [12.26, 13.14, 4.17], [10.91, 7.21, 10.54], [3.02, 9.21, 0.15], [9.2, 3.41, 1.94], [0.1, 3.8, 3.66], [8.66, 9.6, 12.82], [4.91, 7.67, 11.59], [1.91, 9.25, 10.9], [2.95, 0.93, 13.27], [9.45, 13.8, 7.32], [10.41, 10.55, 2.05], [12.78, 3.55, 0.51], [8.3, 3.98, 6.74], [0.59, 2.48, 7.48], [11.19, 6.39, 6.89], [4.42, 11.85, 11.92], [1.65, 11.96, 3.84], [6.33, 7.41, 1.05], [11.15, 10.15, 6.04]]}}, "density": {"method": "The volume that VASP's r²SCAN+rVV10 gave after the learned potential's quench.", "known_error": "It was about 4% under the measured density in 32 chalcogenide glasses and films.", "g_per_cm3": 4.96}, "thermal_conductivity": {"method": "Calculated by the harmonic theory of Allen and Feldman, in r²SCAN+rVV10 without spin, by our plane-wave PAW DFT code. That relaxed the cell's atoms again at its volume, to 0.003 eV/Å, and found its force constants by perturbation theory, at 300 eV and Γ. They were interpolated to 4×4×4 wavevectors, with the long-ranged forces of the Born charges. A mode's diffusivity sums its couplings to the others by the heat flux, and we gave that sum's delta function a Gaussian's standard deviation of 0.38 meV, which is four spacings of the lower half of the modes. The modes have Bose–Einstein statistics, and the structure is frozen at every temperature. Anharmonicity, the long free paths of sound waves, any electrons' heat and a film's interfaces are left out.", "known_error": "It usually reads low, and it failed its check on changes. For about 35 chalcogenide glasses and films at room temperature, it gave a median of about 0.75 of the measured value, and 0.6 to 1.15 for eight in ten. Most bulk selenides read about 0.7, as did Ge₂Sb₂Te₅, the best-measured film, while one laboratory's films and two Te-rich glasses mostly read high. It followed the changes among bulk Ge–Ga–Se glasses, but among like tellurides it did worse than assuming none. Other temperatures are unchecked, and many such glasses soften or crystallise below 600 K.", "at_300_k_w_per_m_k": 0.152, "along_x_y_and_z_at_300_k_w_per_m_k": [0.142, 0.163, 0.151], "by_temperature_w_per_m_k": {"100 K": 0.138, "150 K": 0.146, "200 K": 0.15, "250 K": 0.151, "300 K": 0.152, "400 K": 0.153, "500 K": 0.154, "600 K": 0.154}}, "dielectric_response": {"method": "Perturbation theory in r²SCAN+rVV10 by our DFT code, on one shifted k-point, with the ions' part from the harmonic modes at Γ. One soft mode can dominate that part in a cell.", "known_error": "These weren't checked against measurements, and defect levels in a quenched cell's gap can inflate them. In 99 chalcogenide cells the electronic constant was a median 6% above that of a method in VASP, and the static one 9%. In this cell, the program warned that the k-points may be too few for this response.", "electronic_dielectric_constant": 11.3, "static_dielectric_constant": 22.0, "mean_born_charges_e": {"Ge": 2.19, "Sb": 2.51, "Se": -1.85}}, "run_times": ["r²SCAN+rVV10 relaxation, perturbation theory with a field and Allen–Feldman sums in our DFT code (98 atoms): 1,052 s on 16 vCPUs (AMD EPYC)."]}